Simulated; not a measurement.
{"formula": "LiAuS", "space_group": "Fddd", "property": "electronic permittivity and Born charges", "method": {"name": "HSE06 perturbation theory, with the ions held, on the structure from r²SCAN", "program": "dft", "known_error": "In our tests of HSE06 on 19 crystals without moments, the electronic permittivity was typically 2% from the measured one, and at worst 35% too low."}, "notes": ["The indices and the reflectance, at normal incidence, hold well below the gap and above the vibrations, and the polarisability is by Clausius and Mossotti's relation. A single permittivity is a mean over directions, and the single index and the reflectance follow from the mean electronic permittivity. The principal indices are listed lowest first, and the birefringence is their spread.", "Tensors have x along a and y in the plane of a and b, and a Born tensor is that of the atom at its site's listed position, with a row for each direction of the field.", "The structure's stability wasn't tested in HSE06.", "The values leave out spin–orbit coupling.", "The remaining notes are on the crystal's structure and ground state.", "The gap in r²SCAN is typically 20 to 30% too narrow, by our tests.", "With spin–orbit coupling a gap in r²SCAN is usually too narrow, so it needn't be nearer the real one than the gap without."], "caution": "Some of these results are doubtful; see the notes after them.", "values": {"electronic_permittivity": 5.9, "refractive_index": 2.43, "principal_refractive_indices": [2.4, 2.414, 2.475], "birefringence": 0.075, "reflectance_below_the_gap": 0.174, "electronic_polarisability_Å3_per_formula_unit": 8.47, "electronic_permittivity_tensor": [[6.12, 0, 0], [0, 5.76, 0], [0, 0, 5.83]], "born_charges_e": [{"site": "Li", "mean": 1.23, "tensor": [[1.12, -0.01, 0], [-0.21, 1.3, 0], [0, 0, 1.27]]}, {"site": "Au", "mean": 0.36, "tensor": [[0.41, -0.34, 0.63], [-0.04, 0.39, -0.28], [0.53, -0.47, 0.29]]}, {"site": "S", "mean": -1.59, "tensor": [[-1.53, 0, 0.34], [0, -1.69, 0], [0.18, 0, -1.55]]}]}, "structure": {"origin_choice": 2, "cell": {"a": 9.052, "b": 8.986, "c": 11.246}, "sites": [["Li", "16g", 0.125, 0.125, 0.4767], ["Au", "16c", 0, 0, 0], ["S", "16f", 0.125, 0.4123, 0.125]], "relaxed_in": "r²SCAN", "starting_structure": "a measured one from the Crystallography Open Database"}, "ground_state": {"method": "r²SCAN", "program": "dft", "energy_above_hull_meV_per_atom": 0, "magnetic_order": "none"}, "notes_on_the_results": {"notes": ["Those differ slightly, which adds to the error of any difference between the runs, and can by itself fail a check.", "The field's first k-mesh was too coarse, so HSE06's response is from a finer one.", "The remaining notes are on the crystal's structure and ground state.", "Learned potentials relaxed some other structures of this formula and put them higher, and DFT didn't calculate them, so one may still be lower."]}, "run_times": {"this_property": ["HSE06 single point (12 atoms, 16 k-points): 11 s on 16 vCPUs (AMD EPYC).", "HSE06 DFPT permittivity and Born charges with their ground state (12 atoms, 16 k-points): 8.7 min on 16 vCPUs (AMD EPYC).", "r²SCAN DFPT permittivity and Born charges with their ground state (12 atoms, 16 k-points): 74 s on 4 vCPUs (AMD EPYC).", "r²SCAN DFPT permittivity and Born charges with their ground state (12 atoms, 75 k-points, 6×6×6 k-mesh for the density and further k-points of its own for the field's response): 43 s on 16 vCPUs (AMD EPYC).", "HSE06 DFPT permittivity and Born charges with their ground state (12 atoms, 75 k-points, further k-points of its own for the field's response): 1.9 min on 32 vCPUs (AMD EPYC).", "Together these used 3.7 vCPU-hours."]}}